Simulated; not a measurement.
{"series": "The ions of MoCp(CO)2X, in the gas", "what_changes": "the ligand X", "about": "These values are gathered from the members' own records, and the series may have further members that aren't given here. A pair of members is compared in the methods that have both. The methods disagree on it if two put it in opposite orders, each by more than any stated margin, and it's otherwise too close to tell if one is within that margin. Signs are counted likewise. A percentage is null where the mean size is within the margin. Agreement between methods doesn't show that they're right.", "quantities": [{"quantity": "the vertical ionisation energy, in eV", "methods_and_checks": ["Single points in PySCF, in a triple-zeta basis with diffuse functions (quadruple zeta for CCSD(T)), on ωB97X-D3(BJ) structures, with a shared spin–orbit shift and, unless the value is vertical, zero-point energy. A member may never have been made. The check that follows covers only the members that are marked as within it. On 24 measured vertical ionisation energies of transition metals' compounds (d⁰ and d¹⁰ halides and oxides, metallocenes and two carbonyls), ωB97M-V is off by a mean of 0.22 eV (2.3%), which passes the limit of 5% that was set beforehand, as do its trends."], "members": [{"member": "MoCp(allyl)(CO)2 (X = allyl, allyl)", "ωB97M-V": 7.06, "PBE0-D3(BJ)": 7.1, "r²SCAN-D4": 7.12, "B2GP-PLYP-D3(BJ)": 7.23}, {"member": "MoCpH(CO)2 (X = H)", "note": "The triplet of MoCpH(CO)2 lies too close to its singlet to be sure of its spin.", "ωB97M-V": 7.39, "PBE0-D3(BJ)": 7.47, "r²SCAN-D4": 7.51, "B2GP-PLYP-D3(BJ)": 7.56}, {"member": "MoCpCl(CO)2 (X = Cl)", "note": "The triplet of MoCpCl(CO)2 lies too close to its singlet to be sure of its spin.", "ωB97M-V": 7.44, "PBE0-D3(BJ)": 7.43, "r²SCAN-D4": 7.38, "B2GP-PLYP-D3(BJ)": 7.5}], "agreement": {"margin": 0.05, "all methods": {"on_each_member's_sign": {"agree": 3, "disagree": 0}, "on_each_pair's_order": {"agree": 2, "disagree": 0, "too_close_to_tell": 1}}, "PBE0-D3(BJ) against ωB97M-V": {"on_each_member's_sign": {"agree": 3, "disagree": 0}, "on_each_pair's_order": {"agree": 2, "disagree": 0, "too_close_to_tell": 1}, "mean_difference": 0.0367, "mean_absolute_difference_as_percent_of_the_mean_size": 0.6, "mean_absolute_difference_in_changes_between_members_as_percent_of_their_mean_size": 23.7}, "r²SCAN-D4 against ωB97M-V": {"on_each_member's_sign": {"agree": 3, "disagree": 0}, "on_each_pair's_order": {"agree": 2, "disagree": 0, "too_close_to_tell": 1}, "mean_difference": 0.04, "mean_absolute_difference_as_percent_of_the_mean_size": 1.1, "mean_absolute_difference_in_changes_between_members_as_percent_of_their_mean_size": 47.4}, "B2GP-PLYP-D3(BJ) against ωB97M-V": {"on_each_member's_sign": {"agree": 3, "disagree": 0}, "on_each_pair's_order": {"agree": 2, "disagree": 0, "too_close_to_tell": 1}, "mean_difference": 0.133, "mean_absolute_difference_as_percent_of_the_mean_size": 1.8, "mean_absolute_difference_in_changes_between_members_as_percent_of_their_mean_size": 28.9}}}, {"quantity": "the adiabatic ionisation energy, in eV", "methods_and_checks": ["Single points in PySCF, in a triple-zeta basis with diffuse functions (quadruple zeta for CCSD(T)), on ωB97X-D3(BJ) structures, with a shared spin–orbit shift and, unless the value is vertical, zero-point energy. A member may never have been made. Each ion has the lowest form that any start reached. Other isomers weren't searched for, and may lie lower. The check that follows covers only the members that are marked as within it. On 23 measured adiabatic ionisation energies of transition metals' compounds (small oxides, carbonyls, Cp compounds and three monofluorides), ωB97M-V is off by a mean of 0.22 eV (2.9%), which passes the limit of 5% that was set beforehand, as do its trends."], "members": [{"member": "MoCp(allyl)(CO)2 (X = allyl, allyl)", "ωB97M-V": 6.66, "PBE0-D3(BJ)": 6.81, "r²SCAN-D4": 6.87, "B2GP-PLYP-D3(BJ)": 6.94}, {"member": "MoCpH(CO)2 (X = H)", "note": "The triplet of MoCpH(CO)2 lies too close to its singlet to be sure of its spin.", "ωB97M-V": 7.05, "PBE0-D3(BJ)": 7.19, "r²SCAN-D4": 7.28, "B2GP-PLYP-D3(BJ)": 7.27}, {"member": "MoCpCl(CO)2 (X = Cl)", "note": "The triplet of MoCpCl(CO)2 lies too close to its singlet to be sure of its spin.", "ωB97M-V": 7.02, "PBE0-D3(BJ)": 7.11, "r²SCAN-D4": 7.16, "B2GP-PLYP-D3(BJ)": 7.21}], "agreement": {"margin": 0.05, "all methods": {"on_each_member's_sign": {"agree": 3, "disagree": 0}, "on_each_pair's_order": {"agree": 2, "disagree": 0, "too_close_to_tell": 1}}, "PBE0-D3(BJ) against ωB97M-V": {"on_each_member's_sign": {"agree": 3, "disagree": 0}, "on_each_pair's_order": {"agree": 2, "disagree": 0, "too_close_to_tell": 1}, "mean_difference": 0.127, "mean_absolute_difference_as_percent_of_the_mean_size": 1.8, "mean_absolute_difference_in_changes_between_members_as_percent_of_their_mean_size": 15.4}, "r²SCAN-D4 against ωB97M-V": {"on_each_member's_sign": {"agree": 3, "disagree": 0}, "on_each_pair's_order": {"agree": 2, "disagree": 0, "too_close_to_tell": 1}, "mean_difference": 0.193, "mean_absolute_difference_as_percent_of_the_mean_size": 2.8, "mean_absolute_difference_in_changes_between_members_as_percent_of_their_mean_size": 23.1}, "B2GP-PLYP-D3(BJ) against ωB97M-V": {"on_each_member's_sign": {"agree": 3, "disagree": 0}, "on_each_pair's_order": {"agree": 2, "disagree": 0, "too_close_to_tell": 1}, "mean_difference": 0.23, "mean_absolute_difference_as_percent_of_the_mean_size": 3.3, "mean_absolute_difference_in_changes_between_members_as_percent_of_their_mean_size": 23.1}}}, {"quantity": "the adiabatic electron affinity, in eV", "methods_and_checks": ["Single points in PySCF, in a triple-zeta basis with diffuse functions (quadruple zeta for CCSD(T)), on ωB97X-D3(BJ) structures, with a shared spin–orbit shift and, unless the value is vertical, zero-point energy. A member may never have been made. Each ion has the lowest form that any start reached. Other isomers weren't searched for, and may lie lower. The check that follows covers only the members that are marked as within it. On 36 measured adiabatic electron affinities of transition metals' compounds (mostly oxides and carbonyls, with only two halides), ωB97M-V is off by a mean of 0.20 eV (9.8%), which passes the limit of 12% that was set beforehand, as do its trends."], "members": [{"member": "MoCp(allyl)(CO)2 (X = allyl, allyl)", "note": "MoCp(allyl)(CO)2⁻ has 1 stretched or broken Mo–C bond (3.88 Å). So this value isn't comparable with an intact ion's.", "ωB97M-V": 0.25, "PBE0-D3(BJ)": 0.27, "r²SCAN-D4": 0.42, "B2GP-PLYP-D3(BJ)": 0.2}, {"member": "MoCpH(CO)2 (X = H)", "note": "The triplet of MoCpH(CO)2 lies too close to its singlet to be sure of its spin.", "ωB97M-V": 1.77, "PBE0-D3(BJ)": 1.82, "r²SCAN-D4": 1.94, "B2GP-PLYP-D3(BJ)": 1.93}, {"member": "MoCpCl(CO)2 (X = Cl)", "note": "The triplet of MoCpCl(CO)2 lies too close to its singlet to be sure of its spin.", "ωB97M-V": 2.12, "PBE0-D3(BJ)": 2.2, "r²SCAN-D4": 2.26, "B2GP-PLYP-D3(BJ)": 2.23}], "agreement": {"margin": 0.05, "all methods": {"on_each_member's_sign": {"agree": 3, "disagree": 0}, "on_each_pair's_order": {"agree": 3, "disagree": 0}}, "PBE0-D3(BJ) against ωB97M-V": {"on_each_member's_sign": {"agree": 3, "disagree": 0}, "on_each_pair's_order": {"agree": 3, "disagree": 0}, "mean_difference": 0.05, "mean_absolute_difference_as_percent_of_the_mean_size": 3.6, "mean_absolute_difference_in_changes_between_members_as_percent_of_their_mean_size": 3.2}, "r²SCAN-D4 against ωB97M-V": {"on_each_member's_sign": {"agree": 3, "disagree": 0}, "on_each_pair's_order": {"agree": 3, "disagree": 0}, "mean_difference": 0.16, "mean_absolute_difference_as_percent_of_the_mean_size": 11.6, "mean_absolute_difference_in_changes_between_members_as_percent_of_their_mean_size": 1.6}, "B2GP-PLYP-D3(BJ) against ωB97M-V": {"on_each_member's_sign": {"agree": 3, "disagree": 0}, "on_each_pair's_order": {"agree": 3, "disagree": 0}, "mean_difference": 0.0733, "mean_absolute_difference_as_percent_of_the_mean_size": 7.7, "mean_absolute_difference_in_changes_between_members_as_percent_of_their_mean_size": 11.2}}}, {"quantity": "the peak of the total cross section for ionisation by electrons, in Å²", "methods_and_checks": ["The binary-encounter-Bethe (BEB) model, on PySCF's Hartree–Fock orbitals with its threshold moved to DFT's ionisation energy, or on G₀W₀'s levels from ωB97X-D3(BJ). Both have core potentials beyond Ne. On 1 measured peak cross section of a transition metal's compound, BEB on Hartree–Fock's levels is off by 0.30 Å² (2.0%), but that is too few to judge."], "members": [{"member": "MoCp(allyl)(CO)2 (X = allyl, allyl)", "BEB on Hartree–Fock's levels": 28.1, "BEB on G₀W₀'s levels": 32.6}, {"member": "MoCpH(CO)2 (X = H)", "note": "The triplet of MoCpH(CO)2 lies too close to its singlet to be sure of its spin.", "BEB on Hartree–Fock's levels": 21.6, "BEB on G₀W₀'s levels": 24.9}, {"member": "MoCpCl(CO)2 (X = Cl)", "note": "The triplet of MoCpCl(CO)2 lies too close to its singlet to be sure of its spin.", "BEB on Hartree–Fock's levels": 23.1, "BEB on G₀W₀'s levels": 26.9}], "agreement": {"BEB on G₀W₀'s levels against BEB on Hartree–Fock's levels": {"on_each_member's_sign": {"agree": 3, "disagree": 0}, "on_each_pair's_order": {"agree": 3, "disagree": 0}, "mean_difference": 3.87, "mean_absolute_difference_as_percent_of_the_mean_size": 15.9, "mean_absolute_difference_in_changes_between_members_as_percent_of_their_mean_size": 18.5}}}, {"quantity": "the mean static electronic polarisability, in Å³", "methods_and_checks": ["ωB97M-V without its VV10 term, in PySCF, with all electrons in x2c-TZVPPall and diffuse functions. The polarisability is the electronic part alone, from the dipole in small static fields. The check that follows covers only the members that are marked as within it. On 16 measured polarisabilities (of hydrides, halides, three metallocenes and OsO4), ωB97M-V is off by a mean of 0.31 Å³ (3.6%), which passes the limit of 6% that was set beforehand, as do its trends."], "members": [{"member": "MoCp(allyl)(CO)2 (X = allyl, allyl)", "ωB97M-V": 22.7}, {"member": "MoCpH(CO)2 (X = H)", "note": "The triplet of MoCpH(CO)2 lies too close to its singlet to be sure of its spin.", "ωB97M-V": 18.6}, {"member": "MoCpCl(CO)2 (X = Cl)", "note": "The triplet of MoCpCl(CO)2 lies too close to its singlet to be sure of its spin.", "ωB97M-V": 20.1}]}]}